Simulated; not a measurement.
{"property": "capture of carriers at a defect's level", "host": "β-Ga₂O₃", "formula": "Ga2O3", "space_group": "C2/m", "defect": "Be on a site of Ga next to Mg on a site of Ga", "symbol": "Be_Ga–Mg_Ga", "level": "(-1/-2)", "lies_on": "site 1 of Ga's 2 kinds (4 O at a mean 1.84 Å in the crystal) and site 2 of Ga's 2 kinds (6 O at a mean 2.00 Å in the crystal)", "series": ["Capture at the levels of Be_Ga–Mg_Ga in β-Ga₂O₃", "Capture at the (-1/-2) level of Be_Ga in β-Ga₂O₃, alone and with a neighbouring defect", "Capture at the (-1/-2) level of Mg_Ga in β-Ga₂O₃, alone and with a neighbouring defect"], "method": "Every value is calculated by DFT, and not measured, in our plane-wave PAW DFT code. Each is under its method's name: the screened hybrid HSE06; DD-r²SCAN, which is r²SCAN with a share of 1/ε∞ = 0.265 of unscreened exact exchange; the middle-range hybrid HISS; or plain r²SCAN, whose gap is too narrow. The cell has 170 sites, on r²SCAN's lattice, with one mean-value k-point and smooth cutoffs centred on 510 eV (HSE06 and HISS) and 540 eV (DD-r²SCAN and r²SCAN). Each charge's start came from a search of many sites, shapes and spins in r²SCAN and HSE06, on an earlier build. HSE06 relaxed those starts. To find two states that a downhill path joins, one charge's structure is then given the other charge and relaxed. Each method relaxed both states at those spins, and followed each along the line through the minima, with closed shells kept unpolarised. Lower electronic states were searched for at both minima's structures, and not at the other points. The points take a looser SCF tolerance than the default, which moved a test's energy by under 0.2 meV. Where the carrier leaves its orbital on the defect, the difference of the two curves is extended as a straight line. Levels have Kumagai and Oba's correction (Phys. Rev. B 89, 195205), and count from that method's own band edges. The ions beyond the cell are added, as a second vibration that a point charge displaces, to the relaxation energies, Huang–Rhys factors, light, barriers and cross-sections. Cross-sections follow Alkauskas, Yan and Van de Walle (Phys. Rev. B 90, 075202), on each method's anharmonic curves. All take HSE06's electron–phonon coupling with the bands within 26 meV of the edge, uncorrected for the cell's charge, and a point charge's Sommerfeld factor at HSE06's harmonic mean mass. That analysis is by our own code. There is no spin–orbit coupling, dispersion term, vibrational entropy or narrowing of the gap by vibrations.", "lab_check": {"result": "This kind missed most of the marks that were set before it was compared with measurements. Only its levels passed. The figures are HSE06's, mostly for Si, Ge and GaN, and no gate oxide or silicon nitride was checked.", "levels": "Passed in HSE06 and DD-r²SCAN, and missed in the other two. 55 of 57 were found, and missed by 0.13 eV on average (10% of the gap), and by up to 0.67. DD-r²SCAN's missed by 0.13, HISS's by 0.18 and r²SCAN's by 0.28. Differences within a host missed by 0.14 eV, which is 90% of their mean size, though those over 0.2 eV had the right sign in 93% of pairs. The only three in oxides (Ga₂O₃ and ZnO) were all about 0.4 eV too shallow (34 to 71% of their depth). HSE06's gaps of GaN and AlN are 8% too narrow, and the other hybrids' 5 to 16% too wide. Oxides' gaps may be further off.", "relaxation_energies": "Missed. 20 were too large by 0.17 eV on average (53% of the measured mean), as an offset and not a factor, and the other hybrids' were larger still. In GaN about 0.07 eV of that comes from how the measured ones are defined. Changes within a host were good to 28%, and those over 0.1 eV had the right sign in 96% of pairs. Ten phonon energies were 37% too low, largely as they leave out the ions beyond the cell.", "light": "Missed. All 16 energies were too low, by 0.45 eV on average (17%; DD-r²SCAN's missed by 12% and HISS's by 11%) and by up to 1.3 in ZnO, though changes over 0.2 eV within a host all had the right sign. Ten widths in GaN were within 11% on average, but their order was unreliable.", "cross_sections": "Missed badly. 30 of 44 got a value. The 16 that release under three times their relaxation energy were off by a median factor of 10, and by up to 10⁵. The other 14 were off by a median factor of about 6,000, and by up to 10¹⁰ or more, nearly all too low, as were all 7 at attractive centres.", "barriers": "Missed. The cross-sections' own had a value for only 11, which missed by 0.02 eV on average, or as much as their size. Of the 16 classical barriers on the curves, 8 were under 0.1 eV, and the rest were 0.12 to 2.3 eV. So a high barrier or a small cross-section here doesn't show that the real capture is slow."}, "known_error": "A random sample, of 69 levels of 25 defects, was repeated in HSE06 in a cell about twice as large, at one k-point. In gaps over 2 eV the levels moved by 0.3% of the gap on average, the relaxation energies by 1.5% of their mean and the barriers by 5% of theirs. In narrower gaps those were 1.3%, 7% and 27%, the last mostly in a few cases. Cross-sections typically moved under twofold, but at worst by over 10⁵ (in Ge). By the later, fuller set of those repeats, about one in nine distances between the minima, and one in seven Huang–Rhys factors, moved by 10% or more. Searching 26 crossings in all coordinates changed their barriers by about 20% of their mean, and lowered 5 by over 0.1 eV. In a small cell, VASP's HSE06 repeated 172 sums of the two relaxation energies to 0.3% of their mean in the wider gaps, and to 0.5% in the narrower. In one more it ended in another electronic state, and was 55% higher. A barrier that rests on an extended curve is rough. Searching 61 defects again, with three times the random moves, found a lower state at 7 of their 183 stable charges (4%).", "definitions": "Q is the mass-weighted distance along the straight line from the higher charge's minimum (x = 0) to the lower's (x = 1). A charge's relaxation energy is its energy at the other's structure above its own minimum. Its phonon energy is from the cell's curvature along Q about that minimum, and its Huang–Rhys factor counts the phonons in its relaxation. A barrier on the curves is the least classical energy at which the two states meet, with the carrier at its band's edge. Tunnelling or a crossing off the line can make a real activation energy far lower, and a repulsive centre's field adds to it. Marcus's is (released − λ)²/4λ, for the mean relaxation energy λ, where the two are within twofold. A capture is inverted if it releases more than the final charge's relaxation energy. Light's energies are vertical ones, between the level and that band's edge. They're given where they lie in the gap and both charges keep the carrier on the defect, and don't show that it glows. A width is at half height, for a Gaussian. It takes one vibration along the line for all those in the cell, and so is narrower than they would give wherever soft and stiff ones both take part. A cross-section is for direct capture by many phonons alone, into one final structure, and is the coefficient over √(3kT/m), with the density-of-states mass. It leaves out capture through excited or hydrogen-like states, other vibrations, Auger capture and light, so a real one can be far larger. The carrier is taken to be in its band, though many oxides trap holes by themselves. A host's atom between the sites, with an empty site beside it, has sometimes just swung aside by about 1 Å, with its bonds whole. A small v is a vacancy.", "notes_with_values_in_HSE06_unless_they_name_another_method": ["In this host HSE06 traps a hole with no defect, about 0.24 eV from its band's edge. So a defect binds one only by as much as its level is deeper than that.", "Some of these results are doubtful; see the notes after them."], "band_gap_eV": {"HSE06": 4.21, "DD-r²SCAN": 5.54, "HISS": 5.39, "r²SCAN": 3.02}, "level_above_valence_band_eV": {"HSE06": 1.62, "DD-r²SCAN": 2.42, "HISS": 2.23, "r²SCAN": 0.89}, "distance_between_the_minima_u½Å": {"HSE06": 2.05, "DD-r²SCAN": 2.21, "HISS": 2.22, "r²SCAN": 1.67}, "longest_move_of_an_atom_Å": {"HSE06": 0.2, "DD-r²SCAN": 0.25, "HISS": 0.24, "r²SCAN": 0.18}, "part_of_each_relaxation_energy_from_ions_beyond_the_cell_eV": 0.3, "states": [{"charge": -1, "net_spin_μB": 1, "structure_in_HSE06": "One Be lies on a 4-fold site of Ga, with 4 O at 1.62 to 1.73 Å. One Mg lies on a 6-fold site of Ga, with 6 O at 2.00 to 2.17 Å. Those two atoms are 3.48 Å apart.", "relaxation_energy_eV": {"HSE06": 1.05, "DD-r²SCAN": 1.33, "HISS": 1.41, "r²SCAN": 0.59}, "phonon_energy_meV": {"HSE06": 42, "DD-r²SCAN": 43, "HISS": 44, "r²SCAN": 36}, "Huang_Rhys_factor": {"HSE06": 22.0, "DD-r²SCAN": 28.0, "HISS": 29.0, "r²SCAN": 12.0}}, {"charge": -2, "net_spin_μB": 0, "structure_in_HSE06": "One Be lies on a 4-fold site of Ga, with 4 O at 1.58 to 1.90 Å. One Mg lies on a 6-fold site of Ga, with 6 O at 2.00 to 2.17 Å. Those two atoms are 3.19 Å apart.", "relaxation_energy_eV": {"HSE06": 1.33, "DD-r²SCAN": 1.47, "HISS": 1.52, "r²SCAN": 1.0}, "phonon_energy_meV": {"HSE06": 47, "DD-r²SCAN": 47, "HISS": 48, "r²SCAN": 47}, "Huang_Rhys_factor": {"HSE06": 26.0, "DD-r²SCAN": 29.0, "HISS": 29.0, "r²SCAN": 19.0}}], "electron_capture": {"reaction": "Be_Ga–Mg_Ga(-1) + e⁻ → Be_Ga–Mg_Ga(-2)", "centre": "repulsive", "energy_released_eV": {"HSE06": 2.59, "DD-r²SCAN": 3.12, "HISS": 3.16, "r²SCAN": 2.13}, "Marcus's_barrier_eV": {"HSE06": 0.41, "DD-r²SCAN": 0.53, "HISS": 0.49, "r²SCAN": 0.56}, "emitted_light_eV": {"HSE06": 1.26, "DD-r²SCAN": 1.65, "HISS": 1.64, "r²SCAN": 1.13}, "its_width_at_0_K_eV": {"HSE06": 0.63, "DD-r²SCAN": 0.65, "HISS": 0.66, "r²SCAN": 0.59}, "absorbed_light_that_frees_the_carrier_eV": {"HSE06": 3.65, "DD-r²SCAN": 4.46, "HISS": 4.57, "r²SCAN": 2.72}, "direct_multiphonon_cross_section_at_300_K_cm²": {"HSE06": 2e-22, "DD-r²SCAN": 2.9e-24, "HISS": 4.8e-24, "r²SCAN": 3.2e-22}, "its_range_among_the_hybrids_in_decades": 1.8, "in_HSE06": {"coupling_eV_per_u½Å": 0.001, "coupling_taken_at": "Be_Ga–Mg_Ga(-2)", "Sommerfeld_factor_at_300_K": 0.029, "coefficient_at_300_K_cm³_per_s": 4.4e-15, "cross_section_cm²": {"150 K": 1.9e-23, "450 K": 1.1e-21}, "its_activation_energy_near_300_K_eV": 0.1}}, "hole_capture": {"reaction": "Be_Ga–Mg_Ga(-2) + h⁺ → Be_Ga–Mg_Ga(-1)", "centre": "attractive", "energy_released_eV": {"HSE06": 1.62, "DD-r²SCAN": 2.42, "HISS": 2.23, "r²SCAN": 0.89}, "barrier_rests_on_an_extended_curve_in": "HSE06, DD-r²SCAN, HISS and r²SCAN", "barrier_on_the_curves_eV": {"r²SCAN": 0.06}, "Marcus's_barrier_eV": {"HSE06": 0.04, "DD-r²SCAN": 0.18, "HISS": 0.1, "r²SCAN": 0.0}, "emitted_light_eV": {"HSE06": 0.56, "DD-r²SCAN": 1.08, "HISS": 0.82, "r²SCAN": 0.3}, "its_width_at_0_K_eV": {"DD-r²SCAN": 0.57, "HISS": 0.6}, "absorbed_light_that_frees_the_carrier_eV": {"HSE06": 2.95, "DD-r²SCAN": 3.89, "HISS": 3.75, "r²SCAN": 1.89}, "doubts_on_the_cross_section": "A value over 1.1e-14 cm² passes what s-wave scattering allows at 300 K, so it only shows that the capture is very fast.", "direct_multiphonon_cross_section_at_300_K_cm²": {"HSE06": 1.8e-13, "DD-r²SCAN": 4.4e-15, "HISS": 8.1e-14, "r²SCAN": 6.4e-13}, "its_range_among_the_hybrids_in_decades": 1.6, "in_HSE06": {"coupling_eV_per_u½Å": 0.046, "coupling_taken_at": "Be_Ga–Mg_Ga(-1)", "Sommerfeld_factor_at_300_K": 56.0, "coefficient_at_300_K_cm³_per_s": 1.1e-06, "cross_section_cm²": {"150 K": 2.5e-13, "450 K": 1.7e-13}, "its_activation_energy_near_300_K_eV": -0.01}}, "agreement_between_methods": {"the_level_lies": {"in the gap's lower half": "HSE06, DD-r²SCAN, HISS and r²SCAN"}, "the_lower_barrier_on_the_curves_is": {"the hole's": "HSE06, DD-r²SCAN, HISS and r²SCAN"}, "the_electron's_capture_is": {"inverted": "HSE06, DD-r²SCAN, HISS and r²SCAN"}, "the_hole's_capture_is": {"inverted": "HSE06, DD-r²SCAN, HISS and r²SCAN"}, "range_of_λ_among_the_hybrids_as_percent_of_its_mean": 20}, "atoms_in_HSE06": {"orbital_that_takes_the_carrier": "By Löwdin's projections at x = 0.5 and one k-point, which can make like atoms differ, it has 70% on O4 (mostly p), 8% on O10 (mostly p) and 6% on O2 (mostly p), and 1% on the half of the atoms that is furthest from the defect.", "bonds_and_near_distances_that_change_most_Å_from_-1_to_-2": ["O3–Be1 1.725 → 1.900", "O4–Mg1 2.169 → 2.002", "O4–Be1 1.730 → 1.582", "Ga1–O4 1.908 → 1.789", "O7–Mg1 2.046 → 2.129", "O3–Ga2 2.085 → 2.037"], "columns": "atom | place at x = 0, in Å from the defect's middle | move to x = 1, in Å | moments at x = 0 and 1, in μB | Bader charges likewise", "nearest_atoms": ["Be1 | -1.51 -0.80 -0.32 | 0.15 0.12 -0.04 | 0.01 0.00 | 1.76 1.76", "Mg1 | 1.51 0.80 0.32 | -0.12 -0.01 -0.03 | 0.01 0.00 | 1.75 1.75", "O1 | -0.55 -2.08 -0.04 | 0.03 0.02 -0.01 | 0.00 0.00 | -1.45 -1.44", "O2 | -1.85 -0.69 -1.94 | -0.01 -0.02 -0.03 | 0.04 0.00 | -1.44 -1.45", "O3 | -2.73 -0.72 0.89 | -0.02 0.01 0.04 | 0.01 0.00 | -1.44 -1.41", "O4 | -0.62 0.66 -0.04 | 0.06 0.00 -0.04 | 0.78 0.00 | -0.91 -1.52", "O5 | 1.86 -0.75 -0.89 | 0.05 -0.01 -0.01 | 0.01 0.00 | -1.40 -1.40", "O6 | 1.79 2.38 -0.88 | 0.04 0.01 -0.01 | 0.00 0.00 | -1.41 -1.40", "O7 | 3.42 0.83 1.05 | -0.04 0.00 0.00 | 0.00 0.00 | -1.40 -1.39", "O8 | 1.31 -0.75 1.73 | 0.00 -0.01 0.01 | 0.00 0.00 | -1.39 -1.39", "O9 | 1.31 2.40 1.73 | -0.01 0.01 0.01 | 0.00 0.00 | -1.39 -1.39", "Ga1 | -1.51 2.32 -0.33 | 0.09 -0.11 0.02 | 0.01 0.00 | 1.98 1.96", "O10 | -0.98 0.83 2.54 | -0.04 0.00 0.19 | 0.08 0.00 | -1.30 -1.34", "Ga2 | -2.93 0.79 2.32 | 0.02 -0.01 -0.01 | 0.00 0.00 | 2.04 2.04"]}, "curves_in_HSE06": {"columns": "x | Q in u½Å | the cell's energy in eV above its own minimum, of Be_Ga–Mg_Ga(-1) | of Be_Ga–Mg_Ga(-2). Brackets mark a point that the curve leaves out, as one charge's electrons are changing their state there or before it, and a dash one that wasn't obtained.", "points": ["-1.68 | -3.44 | 2.606 | (6.653)", "-1.24 | -2.55 | 1.405 | 4.842", "-0.82 | -1.68 | 0.605 | 3.280", "-0.40 | -0.83 | 0.146 | 1.999", "0.00 | 0.00 | 0.000 | 1.037", "0.25 | 0.51 | 0.054 | 0.593", "0.50 | 1.03 | 0.211 | 0.268", "0.75 | 1.54 | 0.459 | 0.068", "1.00 | 2.05 | 0.757 | 0.000", "1.36 | 2.79 | (1.169) | 0.149", "1.72 | 3.52 | – | 0.615", "2.07 | 4.24 | – | 1.418", "2.42 | 4.96 | – | 2.623"]}, "host_crystal": {"primitive_cell_Å": ["0.0000 3.0398 0.0000", "-1.3888 0.0000 5.6410", "6.1283 -1.5199 0.0022"], "supercell_matrix": [[-2, -2, -1], [-4, 1, 0], [1, -1, -2]], "nearest_image_Å": 12.6, "means_over_directions_in_r²SCAN": {"optical_permittivity": 3.78, "static_permittivity": 11.0, "mean_longitudinal_optical_phonon_meV": 80}, "masses_of_one_band_and_valley_in_HSE06": {"electron": {"density_of_states": 0.27, "harmonic_mean": 0.27}, "hole": {"density_of_states": 3.7, "harmonic_mean": 3.6}}}, "notes_on_the_results": {"notes_with_values_in_HSE06_unless_they_name_another_method": ["In the search for starts this pair at -2 lay above its separated parts at every Fermi level, so there it isn't bound, and would last only while they can't move."]}, "run_times": ["HSE06 relaxation and search for lower electronic states in our DFT code, 3 runs (170 atoms): 23 to 26 s each on one H100.", "HSE06 in our DFT code: both charges' relaxations, the points of both curves, and the searches for lower electronic states (170 atoms): 199 s on one H100.", "HSE06 relaxation of the perfect supercell, and band edges in the primitive cell, in our DFT code (170 atoms): 19 s on one H200.", "HSE06 electron–phonon couplings with the band edges in our DFT code (170 atoms): 162 s on one H100.", "DD-r²SCAN in our DFT code: both charges' relaxations, the points of both curves, and the searches for lower electronic states (170 atoms): 261 s on one H100.", "DD-r²SCAN relaxation of the perfect supercell, and band edges in the primitive cell, in our DFT code (170 atoms): 17 s on one H200.", "HISS in our DFT code: both charges' relaxations, the points of both curves, and the searches for lower electronic states (170 atoms): 284 s on one H100.", "HISS relaxation of the perfect supercell, and band edges in the primitive cell, in our DFT code (170 atoms): 51 s on one H200.", "r²SCAN in our DFT code: both charges' relaxations, the points of both curves, and the searches for lower electronic states (170 atoms): 1,257 s on 32 vCPUs (AMD EPYC 9755).", "r²SCAN relaxation of the perfect supercell, and band edges in the primitive cell, in our DFT code (170 atoms): 20 s on 32 vCPUs (AMD EPYC)."]}